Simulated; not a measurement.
{"material": "amorphous Hf₆₁Ti₁₉Si₁₂Ta₈ oxide", "family": "amorphous high-κ oxides", "design": {"base": "Hf", "second": "Ta", "second_percent": 8, "third": "Si", "third_percent": 12, "fourth": "Ti", "fourth_percent": 19, "nitrogen": 0}, "nominal_atomic_percent": {"Hf": 20.07, "O": 67.11, "Si": 3.95, "Ta": 2.63, "Ti": 6.25}, "method": "One cell of this glass, which learned potentials quenched from the melt and DFT then relaxed. One cell's values scatter about the glass's. Springs kept the hot anions from pairing. So fast a quench leaves more disorder than a real glass has, and the composition may really crystallise or unmix. VASP then calculated the cells in r²SCAN+rVV10 at one k-point, without spin. A cell counts as relaxed if no force is over 0.15 eV/Å. A learned potential proposes how the ions follow a strain or a field, and directions in which it slides are pinned. That can leave one cell's modulus a fifth too high. The moduli are Voigt's averages, an upper bound. Neighbours are counted within 1.32 times the cation's usual distance to its three nearest anions, and their means are over the cations. The mean bond length averages each kind of bond's median. The formation energy is from the elements' crystals and molecules, whose runs had their own cutoff and k-meshes, with no correction. The electrons' responses are plain r²SCAN's. The spectrum is of independent electrons on a finer mesh, with the empty bands raised by HSE06's shift. Tauc's line is fitted where α is 30,000 to 200,000 per cm, and no gap is given where it ends well below the cells' lowest transitions. The index is at 633 nm, from ε∞ in a finite field, with that spectrum's dispersion.", "check_against_measurements": {"summary": "Against measurements on dense films and bulk glasses of oxides and oxynitrides, this method's mean error, and its root-mean-square error in a change, were: density 1% low and 5% (45 cases); Young's modulus 18% low and 21% (29 cases); index 1% high and 3% (34 cases); dielectric constant κ 3% low and 37% (76 cases); Tauc gap 13% low and 23% (31 cases, and 1 with no value). Over amorphous materials of all sorts, they were 1% high and 2% for 50 bond lengths, and 1% high and 13% for 53 coordination numbers. No formation energy or thermal conductivity was compared.", "properties": {"density": {"bar": "met", "least_change_taken_as_resolved": "12%"}, "Young's modulus": {"bar": "missed, with an error in a change of 21% (23% among films), against a bar of 11% and 64% for predicting no change", "least_change_taken_as_resolved": "26%"}, "refractive index": {"bar": "missed, with an error in a change of 4.1% among films, against a bar of 3.5% and 19% for predicting no change", "least_change_taken_as_resolved": "7%"}, "dielectric constant κ": {"bar": "missed, with an error in a change of 37% (45% among films), against a bar of 15% and 90% for predicting no change", "least_change_taken_as_resolved": "57%"}, "Tauc gap": {"bar": "missed, with an error in a change of 23%, against a bar of 9% and 39% for predicting no change", "least_change_taken_as_resolved": "26%"}, "mean bond length": {"bar": "missed, with an error in a change of 2.7% among films, against a bar of 2% and 22% for predicting no change", "least_change_taken_as_resolved": "4%"}, "mean coordination number": {"bar": "missed, with an error in a change of 13% (15% among films), against a bar of 10% and 69% for predicting no change", "least_change_taken_as_resolved": "17%"}}}, "atoms_in_the_cell": {"Hf": 20, "O": 70, "Si": 4, "Ta": 4, "Ti": 6}, "density_g_per_cm3": 7.451, "youngs_modulus_gpa": 134.375, "mean_coordination": 5.765, "mean_bond_length_angstrom": 2.024, "formation_energy_ev_per_atom": -3.465, "static_dielectric_constant": 16.265, "refractive_index": 2.064, "tauc_gap_ev": 4.575, "bulk_modulus_gpa": 116.291, "shear_modulus_gpa": 51.389, "electronic_dielectric_constant": 4.118, "hse06_gap_between_levels_at_gamma_ev": 4.36, "failures": [], "structure_from_the_learned_potential": {"cubic_cell_side_angstrom": 10.921, "positions_angstrom": {"Hf": [[8.639, 4.837, 9.41], [0.671, 10.15, 4.834], [2.63, 8.417, 7.028], [2.507, 0.545, 9.758], [0.596, 10.809, 1.732], [1.344, 6.465, 4.408], [4.472, 10.134, 4.922], [3.75, 6.828, 10.328], [4.585, 6.833, 4.831], [5.376, 3.506, 9.345], [10.03, 7.576, 6.757], [6.581, 1.606, 4.975], [6.011, 7.653, 7.92], [0.476, 9.108, 9.538], [8.378, 9.827, 4.068], [10.797, 1.485, 7.856], [6.002, 0.19, 2.175], [0.749, 5.718, 9.007], [6.01, 10.855, 9.864], [1.51, 2.806, 3.588]], "O": [[5.681, 3.928, 1.565], [1.863, 4.882, 7.54], [3.793, 2.567, 10.312], [10.166, 2.901, 3.785], [5.945, 1.868, 3.145], [4.238, 0.109, 9.071], [7.089, 4.135, 8.024], [4.969, 10.164, 0.689], [0.845, 3.896, 1.781], [10.257, 9.985, 3.275], [2.604, 2.739, 5.29], [7.404, 6.44, 9.382], [0.395, 0.286, 9.439], [0.871, 7.525, 7.923], [3.343, 5.105, 0.847], [4.839, 8.522, 6.221], [4.164, 8.382, 3.63], [5.701, 3.507, 5.247], [7.93, 7.756, 3.717], [6.323, 10.124, 3.915], [7.92, 7.894, 6.998], [7.556, 10.729, 5.89], [2.616, 9.988, 5.697], [8.327, 8.142, 0.144], [7.96, 2.716, 6.152], [5.76, 5.74, 3.515], [6.422, 1.669, 8.778], [6.579, 9.607, 8.269], [4.06, 10.828, 2.958], [2.865, 6.725, 5.848], [8.167, 3.012, 2.018], [9.578, 9.308, 5.689], [7.9, 10.046, 1.911], [10.177, 5.508, 10.624], [3.21, 3.155, 2.472], [3.232, 5.706, 3.651], [0.907, 4.514, 4.514], [4.823, 5.32, 9.638], [1.447, 4.096, 10.044], [9.825, 9.055, 8.345], [10.07, 1.283, 1.671], [5.87, 6.125, 6.407], [0.781, 6.677, 2.478], [10.318, 9.611, 0.467], [2.145, 9.959, 0.374], [3.927, 7.581, 8.406], [5.014, 0.831, 5.824], [10.742, 3.245, 6.57], [9.407, 2.994, 8.831], [4.373, 3.4, 7.611], [7.246, 3.734, 10.55], [1.67, 7.074, 10.213], [7.993, 10.599, 10.316], [6.371, 1.505, 0.559], [6.95, 6.369, 1.243], [9.826, 5.804, 8.051], [3.843, 7.648, 1.196], [0.864, 8.194, 5.496], [10.363, 6.107, 5.387], [1.939, 1.928, 8.191], [0.266, 0.494, 6.267], [5.692, 7.912, 10.194], [1.757, 9.377, 2.836], [2.103, 9.696, 8.559], [9.285, 5.452, 2.392], [8.373, 1.029, 3.781], [1.223, 0.862, 3.524], [8.116, 4.956, 4.739], [1.752, 1.52, 0.667], [8.909, 0.672, 7.875]], "Si": [[6.873, 2.982, 1.054], [8.658, 9.685, 0.503], [9.207, 2.015, 2.789], [7.047, 7.218, 10.791]], "Ta": [[3.407, 9.302, 1.9], [2.392, 3.337, 0.504], [2.642, 3.273, 7.053], [7.625, 6.096, 3.083]], "Ti": [[10.076, 4.192, 5.241], [10.829, 5.47, 1.513], [4.256, 4.716, 2.408], [7.943, 2.256, 7.952], [8.22, 9.836, 7.289], [6.814, 4.493, 6.074]]}}, "structure_relaxed_by_dft": {"cubic_cell_side_angstrom": 10.901, "positions_angstrom": {"Hf": [[8.61, 4.817, 9.377], [0.668, 10.143, 4.836], [2.617, 8.394, 7.023], [2.496, 0.532, 9.741], [0.599, 10.781, 1.731], [1.339, 6.475, 4.385], [4.457, 10.127, 4.929], [3.737, 6.817, 10.312], [4.582, 6.824, 4.834], [5.375, 3.502, 9.329], [10.005, 7.556, 6.748], [6.571, 1.59, 4.951], [5.997, 7.627, 7.91], [0.483, 9.062, 9.542], [8.368, 9.819, 4.065], [10.776, 1.489, 7.876], [5.982, 0.2, 2.166], [0.726, 5.704, 8.984], [5.993, 10.821, 9.836], [1.516, 2.799, 3.583]], "O": [[5.656, 3.937, 1.537], [1.872, 4.883, 7.538], [3.787, 2.574, 10.285], [10.166, 2.9, 3.782], [5.952, 1.902, 3.109], [4.228, 0.096, 9.045], [7.073, 4.118, 8.008], [4.948, 10.133, 0.692], [0.835, 3.879, 1.777], [10.236, 9.967, 3.272], [2.604, 2.737, 5.275], [7.38, 6.429, 9.352], [0.398, 0.272, 9.436], [0.867, 7.506, 7.909], [3.313, 5.1, 0.834], [4.829, 8.502, 6.207], [4.197, 8.381, 3.622], [5.685, 3.501, 5.227], [7.902, 7.752, 3.709], [6.32, 10.187, 3.941], [7.9, 7.867, 6.976], [7.561, 10.728, 5.894], [2.605, 9.969, 5.689], [8.308, 8.127, 0.134], [7.936, 2.692, 6.138], [5.752, 5.718, 3.52], [6.395, 1.662, 8.764], [6.567, 9.578, 8.246], [4.052, 10.823, 2.962], [2.855, 6.711, 5.83], [8.159, 3.022, 2.015], [9.551, 9.289, 5.685], [7.877, 10.029, 1.913], [10.134, 5.488, 10.588], [3.201, 3.159, 2.453], [3.23, 5.716, 3.635], [0.923, 4.52, 4.494], [4.837, 5.327, 9.63], [1.418, 4.085, 10.025], [9.803, 9.018, 8.342], [10.066, 1.281, 1.664], [5.849, 6.104, 6.405], [0.795, 6.668, 2.447], [10.294, 9.59, 0.471], [2.136, 9.916, 0.378], [3.915, 7.563, 8.389], [5.004, 0.846, 5.832], [10.76, 3.246, 6.556], [9.392, 2.98, 8.792], [4.369, 3.419, 7.599], [7.243, 3.723, 10.534], [1.647, 7.062, 10.201], [7.977, 10.591, 10.293], [6.342, 1.503, 0.546], [6.936, 6.349, 1.24], [9.797, 5.778, 8.006], [3.847, 7.616, 1.207], [0.855, 8.184, 5.495], [10.351, 6.11, 5.357], [1.941, 1.921, 8.188], [0.255, 0.495, 6.277], [5.675, 7.912, 10.177], [1.758, 9.356, 2.852], [2.097, 9.67, 8.554], [9.286, 5.448, 2.398], [8.367, 1.035, 3.769], [1.218, 0.855, 3.525], [8.108, 4.942, 4.738], [1.76, 1.5, 0.671], [8.901, 0.656, 7.877]], "Si": [[6.854, 2.974, 1.064], [8.637, 9.671, 0.501], [9.202, 2.022, 2.78], [7.027, 7.201, 10.768]], "Ta": [[3.41, 9.278, 1.906], [2.386, 3.324, 0.498], [2.636, 3.266, 7.044], [7.615, 6.08, 3.078]], "Ti": [[10.086, 4.203, 5.229], [10.821, 5.455, 1.491], [4.239, 4.727, 2.396], [7.918, 2.219, 7.93], [8.216, 9.805, 7.285], [6.797, 4.48, 6.063]]}}, "run_times": ["melt and quench on the learned potential PET-MAD-S 1.6 (with VASP's single points, to correct its pressure), 6 runs (97 to 104 atoms): 6,436 to 11,162 s each on 4 vCPUs (AMD EPYC).", "r²SCAN+rVV10 relaxation in VASP, 6 runs (97 to 104 atoms): 261 to 1,583 s each on 16 vCPUs (AMD EPYC, Intel Xeon).", "r²SCAN response to a field in VASP, 4 runs (97 to 104 atoms): 1,526 to 2,731 s each on 16 vCPUs (AMD EPYC).", "r²SCAN+rVV10 force constants in VASP, 4 runs (97 to 104 atoms): 687 to 2,316 s each on 16 vCPUs (AMD EPYC).", "r²SCAN+rVV10 elastic constants in VASP, 6 runs (97 to 104 atoms): 883 to 2,524 s each on 16 vCPUs (AMD EPYC, Intel Xeon).", "HSE06 levels in VASP, 4 runs (97 to 104 atoms): 162 to 345 s each on 16 vCPUs (AMD EPYC, Intel Xeon).", "r²SCAN optical spectrum in VASP, 4 runs (97 to 104 atoms): 506 to 895 s each on 16 vCPUs (AMD EPYC, Intel Xeon)."]}